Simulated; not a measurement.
{"material": "PtGe₂ on GaP(001)", "family": "semiconductors under one contact", "design": {"semiconductor": "GaP", "face": "(001)", "contact": "PtGe2"}, "name": "PtGe₂ on GaP(001)", "semiconductor": "GaP", "semiconductor_face": "(001)", "contact": "PtGe2", "contact_structure": "CaCl₂ type", "contact_space_group": "Pnnm", "spin": "none, so any magnetic order is left out", "terminating_element": null, "segregated_element": null, "method": "Periodic cells of alternating semiconductor and contact, each with two interfaces and its own orientation of the contact, which takes the strain. The learned potential PET-MAD chose each cell's endings and arrangement. Our DFT code then relaxed all but the semiconductor's middle in r²SCAN (PAW, 480 eV). A barrier joins r²SCAN's Fermi level to the bulk's HSE06 band edges through the electrostatic potential in that middle, with spin–orbit coupling in the valence edge. It and the interface energy are means of the cell's two interfaces. The interface energy is against the bulk semiconductor and the strained contact, whose strain energy is the learned potential's, at the chemical potentials given, which are in the middle of any range that is left free, and against the pure element for any added atoms. That with no reservoir has each cell at the potentials that favour it least, of those that the two crystals allow. A relaxation has settled once its forces are under 0.12 eV/Å and the next step promises under 0.03 eV, or once they are under 0.35 eV/Å and two steps have gained under 0.03 eV.", "check_against_measurements": {"summary": "The calculated electron barriers were compared with 84 published values, for cleanly laid metals and a few silicides on 16 semiconductors, and their difference between two semiconductors under one contact was 0.42 eV off (root mean square), or 0.38 eV without two partly finished cases. Diamond, SiC, GaN and ZnO were then set aside, as their barriers had been 0.6 to 1.2 eV off in separate checks of changing the contact, and on the other eleven it was 0.30 eV off, against 0.58 eV for predicting none, with barriers that were 0.16 eV too low on average, and nearly 0.4 eV on ZnS, ZnTe and CdTe. The difference between two contacts on one III–V crystal was worse than predicting none, and so was that between two nitrides or other such compounds on Si or Ge. On Ge, counting a later comparison, six of the seven contacts that were calculated under 0.35 eV measure 0.49 to 0.60. The ordered alloys, InAs, GaSb, AlSb, AlP, BP, BAs, BeTe, CdSe, the polar faces of CdS, compound contacts on any of these but Si and Ge, hole barriers, interface energies and the effect of changing the face are unchecked.", "properties": {"electron barrier": {"bar": "missed, with an error in a change of 0.42 eV, against a bar of 0.40 and 1.50 for predicting no change, once two partly finished cases are counted", "least_change_taken_as_resolved": "0.45 eV"}}, "failed": {"a barrier's change between two contacts on one III–V crystal": "an error in a change of 0.22 eV, against a bar of 0.40 and 0.17 for predicting no change", "a barrier's change between two nitrides or other such compounds on Si or Ge": "an error in a change of 0.36 eV, against a bar of 0.40 and 0.26 for predicting no change"}}, "notes": ["every interface is clean and at 0 K; the search lets the outer 3 to 4 Å of each crystal mix, which for a reactive metal can take up most or all of the contact, as that may be only 11 Å thick", "the search is short and can miss the lowest arrangement, and the barriers have no image lowering or band bending", "the k-mesh is shifted to leave out the zone's centre, so states at a band's very edge aren't sampled; a negative barrier means that the Fermi level lies in the band, and its size is rough", "VASP supplied the band edges' small steps from the k-mesh to the true extrema, and the spin–orbit shift"], "caution": "Some of these results are doubtful; see the notes after them.", "electron_barrier_eV": 1.45, "hole_barrier_eV": 0.79, "hse06_band_gap_eV": 2.23, "interface_energy_J_per_m2": 0.83, "interface_energy_with_no_reservoir_J_per_m2": 1.23, "values_are": "means over the cells", "cells_without_a_result": 0, "barrier_standard_error_eV": 0.07, "barrier_standard_error_is": "from the difference between a cell's two interfaces", "chemical_potentials_against_the_elements_eV": {"Ga": -0.53, "P": -0.53, "Pt": -0.49, "Ge": -0.24}, "cells": [{"contact_face": "(100)", "contact_strains_percent": [2.6, -2.1], "area_angstrom2": 74.3, "formula": "Ga44Ge32P45Pt21", "electron_barrier_eV": 1.63, "hole_barrier_eV": 0.61, "interface_energy_J_per_m2": 0.85, "k_mesh": [4, 4, 1], "largest_force_eV_per_angstrom": 0.118, "relaxation_settled": true, "thickest_mixed_layer_angstrom": 0.0, "contact_atoms": 53, "contact_atoms_over_3.6_angstrom_from_the_semiconductors": 33, "structure_from_the_learned_potential": {"lattice_angstrom": [[3.854, 7.707, 0.0], [-7.707, 3.854, 0.0], [1.543, -3.609, 37.152]], "species": ["Pt", "Pt", "Pt", "Pt", "Ge", "Ge", "Ge", "Pt", "Ge", "Ge", "Ge", "Ge", "Pt", "Pt", "Ge", "Pt", "Pt", "Ga", "Ga", "Ga", "Ga", "P", "P", "P", "P", "P", "Ga", "Ga", "Ga", "Ga", "Ga", "P", "P", "P", "P", "P", "Ga", "Ga", "Ga", "Ga", "Ga", "P", "P", "P", "P", "P", "Ga", "Ga", "Ga", "Ga", "Ga", "P", "P", "P", "P", "P", "Ga", "Ga", "Ga", "Ga", "Ga", "P", "P", "P", "P", "P", "Ga", "Ga", "Ga", "Ga", "Ga", "P", "P", "P", "P", "P", "Ga", "Ga", "Ga", "Ga", "Ga", "P", "P", "P", "P", "P", "Ga", "Ga", "Ga", "Ga", "Ga", "P", "P", "P", "P", "P", "Ga", "Ga", "Ga", "Ga", "Ga", "P", "P", "P", "P", "P", "Ge", "Pt", "Pt", "Pt", "Pt", "Ge", "Ge", "Ge", "Ge", "Ge", "Ge", "Ge", "Pt", "Pt", "Pt", "Pt", "Ge", "Ge", "Ge", "Ge", "Ge", "Ge", "Ge", "Ge", "Pt", "Pt", "Pt", "Pt", "Ge", "Ge", "Ge", "Ge", "Ge", "Ge", "Ge", "Ge"], "cartesian_positions_angstrom": [[1.106, 4.398, -15.776], [-3.196, 9.48, -15.51], [-4.308, 2.701, -15.76], [-1.56, 3.482, -15.489], [-4.927, 4.995, -15.211], [0.041, 6.485, -14.856], [3.647, 7.802, -14.661], [-4.174, 7.022, -14.09], [0.348, 3.154, -13.695], [-2.401, 5.275, -13.668], [-2.716, 2.216, -13.637], [2.486, 5.321, -13.746], [-1.547, 7.674, -13.218], [1.626, 7.558, -13.214], [-1.53, 10.169, -13.31], [-6.212, 4.834, -13.119], [-3.295, 3.823, -11.797], [-3.494, 7.674, -11.625], [-0.668, 3.856, -11.481], [3.504, 7.776, -11.554], [0.008, 7.732, -11.311], [-0.047, 1.951, -10.174], [-3.768, 5.682, -10.363], [-3.79, 2.078, -10.215], [-3.847, 9.629, -10.296], [-0.038, 5.725, -10.14], [-5.706, 5.773, -8.958], [-1.907, 9.697, -8.907], [1.959, 5.711, -8.878], [-1.954, 1.915, -8.768], [-1.975, 5.8, -8.814], [1.921, 7.653, -7.492], [-5.785, 3.884, -7.514], [-5.753, 7.662, -7.511], [-1.932, 7.757, -7.511], [-1.935, 3.868, -7.451], [-0.008, 7.703, -6.14], [-3.868, 3.856, -6.128], [-3.841, 7.712, -6.136], [0.001, 0.003, -6.143], [0.015, 3.852, -6.139], [-3.854, 1.927, -4.769], [-3.854, 5.781, -4.769], [-3.854, 9.634, -4.769], [0.0, 1.927, -4.769], [0.0, 5.781, -4.769], [1.927, 5.781, -3.406], [-1.927, 1.927, -3.406], [-1.927, 5.781, -3.406], [-1.927, 9.634, -3.406], [-5.781, 5.781, -3.406], [1.927, 7.708, -2.044], [-1.927, 3.854, -2.044], [-1.927, 7.708, -2.044], [-5.781, 3.854, -2.044], [1.927, 3.854, -2.044], [-3.854, 7.708, -0.681], [0.0, 0.0, -0.681], [0.0, 3.854, -0.681], [0.0, 7.708, -0.681], [-3.854, 3.854, -0.681], [-3.854, 9.634, 0.681], [0.0, 1.927, 0.681], [0.0, 5.781, 0.681], [0.0, 9.634, 0.681], [-3.854, 5.781, 0.681], [-1.927, 5.781, 2.044], [-1.927, 9.634, 2.044], [-5.781, 5.781, 2.044], [1.927, 5.781, 2.044], [-1.927, 1.927, 2.044], [-1.927, 7.708, 3.406], [-5.781, 3.854, 3.406], [1.927, 3.854, 3.406], [1.927, 7.708, 3.406], [-1.927, 3.854, 3.406], [0.0, 3.854, 4.769], [0.0, 7.708, 4.769], [-3.854, 3.854, 4.769], [-3.854, 7.708, 4.769], [-3.854, 11.561, 4.769], [0.003, 5.781, 6.127], [0.001, 9.63, 6.135], [-3.859, 5.783, 6.118], [-3.845, 9.632, 6.121], [-0.013, 1.927, 6.129], [-1.936, 5.787, 7.489], [-5.788, 5.793, 7.488], [1.942, 5.789, 7.491], [-1.925, 9.617, 7.51], [-1.93, 1.922, 7.526], [-5.816, 3.86, 8.825], [-1.945, 3.874, 8.844], [-5.745, 7.722, 8.844], [-1.91, 7.688, 8.878], [1.919, 7.684, 8.883], [0.016, 3.929, 10.167], [-3.903, 3.839, 10.195], [-3.831, 7.708, 10.26], [-7.708, 3.846, 10.249], [0.004, 7.646, 10.295], [-0.118, 2.013, 11.505], [-0.044, 9.633, 11.55], [-3.78, 5.743, 11.606], [-3.742, 9.628, 11.656], [0.059, 5.717, 11.72], [-5.831, 5.904, 12.729], [-1.925, 5.299, 12.959], [-1.992, 2.408, 12.905], [2.064, 5.68, 13.044], [-1.829, 9.486, 13.111], [-6.097, 4.017, 14.268], [2.077, 7.96, 13.874], [-1.157, 7.323, 14.042], [1.612, 3.761, 14.52], [-3.796, 2.612, 14.609], [-0.855, 3.719, 14.681], [-3.705, 9.203, 14.711], [0.766, 6.871, 15.675], [-4.355, 4.627, 15.986], [-4.177, 11.394, 15.805], [-1.81, 5.74, 15.856], [-2.9, 7.789, 16.656], [-5.388, 6.718, 16.759], [0.255, 9.071, 16.85], [-0.718, 2.13, 16.659], [-2.854, 4.693, 17.917], [-6.105, 3.518, 17.39], [-0.126, 5.502, 17.666], [2.468, 6.353, 17.672], [-4.418, 8.073, 18.744], [0.592, 3.273, 18.511], [-1.705, 9.014, 18.431], [-2.142, 2.469, 18.684], [-3.546, 5.999, 19.93], [-6.63, 4.873, 19.466], [-0.708, 6.968, 19.601], [2.336, 7.948, 19.568], [-1.171, 3.663, 20.62], [-4.242, 2.662, 20.047], [1.552, 4.548, 20.507], [-3.151, 9.376, 20.47]]}, "structure_relaxed_in_r2scan": {"lattice_angstrom": [[3.854, 7.707, 0.0], [-7.707, 3.854, 0.0], [1.463, -3.575, 37.142]], "species": ["Pt", "Pt", "Pt", "Pt", "Ge", "Ge", "Ge", "Pt", "Ge", "Ge", "Ge", "Ge", "Pt", "Pt", "Ge", "Pt", "Pt", "Ga", "Ga", "Ga", "Ga", "P", "P", "P", "P", "P", "Ga", "Ga", "Ga", "Ga", "Ga", "P", "P", "P", "P", "P", "Ga", "Ga", "Ga", "Ga", "Ga", "P", "P", "P", "P", "P", "Ga", "Ga", "Ga", "Ga", "Ga", "P", "P", "P", "P", "P", "Ga", "Ga", "Ga", "Ga", "Ga", "P", "P", "P", "P", "P", "Ga", "Ga", "Ga", "Ga", "Ga", "P", "P", "P", "P", "P", "Ga", "Ga", "Ga", "Ga", "Ga", "P", "P", "P", "P", "P", "Ga", "Ga", "Ga", "Ga", "Ga", "P", "P", "P", "P", "P", "Ga", "Ga", "Ga", "Ga", "Ga", "P", "P", "P", "P", "P", "Ge", "Pt", "Pt", "Pt", "Pt", "Ge", "Ge", "Ge", "Ge", "Ge", "Ge", "Ge", "Pt", "Pt", "Pt", "Pt", "Ge", "Ge", "Ge", "Ge", "Ge", "Ge", "Ge", "Ge", "Pt", "Pt", "Pt", "Pt", "Ge", "Ge", "Ge", "Ge", "Ge", "Ge", "Ge", "Ge"], "cartesian_positions_angstrom": [[1.152, 4.372, -15.772], [-3.145, 9.41, -15.469], [-4.264, 2.672, -15.704], [-1.52, 3.475, -15.54], [-4.812, 4.981, -15.149], [-0.062, 6.4, -14.758], [3.737, 7.764, -14.604], [-4.394, 7.065, -13.891], [0.382, 3.182, -13.67], [-2.468, 5.32, -13.642], [-2.673, 2.272, -13.646], [2.463, 5.416, -13.8], [-1.68, 7.759, -13.255], [1.622, 7.62, -13.261], [-1.477, 10.215, -13.251], [-6.165, 4.88, -13.058], [-3.312, 3.818, -11.793], [-3.551, 7.636, -11.567], [-0.712, 3.871, -11.486], [3.532, 7.745, -11.574], [-0.081, 7.741, -11.378], [-0.046, 1.946, -10.209], [-3.761, 5.662, -10.296], [-3.793, 2.059, -10.22], [-3.871, 9.625, -10.29], [-0.044, 5.74, -10.169], [-5.72, 5.771, -8.945], [-1.903, 9.693, -8.909], [1.931, 5.722, -8.873], [-1.947, 1.9, -8.784], [-1.956, 5.794, -8.792], [1.918, 7.655, -7.49], [-5.79, 3.88, -7.517], [-5.76, 7.667, -7.514], [-1.93, 7.758, -7.507], [-1.919, 3.85, -7.456], [-0.01, 7.705, -6.133], [-3.865, 3.853, -6.132], [-3.845, 7.712, -6.136], [0.0, -0.0, -6.137], [0.018, 3.85, -6.132], [-3.854, 1.927, -4.769], [-3.854, 5.781, -4.769], [-3.854, 9.634, -4.769], [0.0, 1.927, -4.769], [0.0, 5.781, -4.769], [1.927, 5.781, -3.406], [-1.927, 1.927, -3.406], [-1.927, 5.781, -3.406], [-1.927, 9.634, -3.406], [-5.781, 5.781, -3.406], [1.927, 7.708, -2.044], [-1.927, 3.854, -2.044], [-1.927, 7.708, -2.044], [-5.781, 3.854, -2.044], [1.927, 3.854, -2.044], [-3.854, 7.708, -0.681], [0.0, 0.0, -0.681], [0.0, 3.854, -0.681], [0.0, 7.708, -0.681], [-3.854, 3.854, -0.681], [-3.854, 9.634, 0.681], [0.0, 1.927, 0.681], [0.0, 5.781, 0.681], [0.0, 9.634, 0.681], [-3.854, 5.781, 0.681], [-1.927, 5.781, 2.044], [-1.927, 9.634, 2.044], [-5.781, 5.781, 2.044], [1.927, 5.781, 2.044], [-1.927, 1.927, 2.044], [-1.927, 7.708, 3.406], [-5.781, 3.854, 3.406], [1.927, 3.854, 3.406], [1.927, 7.708, 3.406], [-1.927, 3.854, 3.406], [0.0, 3.854, 4.769], [0.0, 7.708, 4.769], [-3.854, 3.854, 4.769], [-3.854, 7.708, 4.769], [-3.854, 11.561, 4.769], [0.006, 5.781, 6.132], [0.007, 9.631, 6.136], [-3.855, 5.782, 6.124], [-3.844, 9.633, 6.124], [-0.005, 1.926, 6.137], [-1.931, 5.784, 7.485], [-5.779, 5.789, 7.488], [1.944, 5.788, 7.487], [-1.922, 9.624, 7.495], [-1.927, 1.91, 7.518], [-5.794, 3.855, 8.834], [-1.934, 3.864, 8.842], [-5.747, 7.72, 8.848], [-1.913, 7.699, 8.866], [1.924, 7.678, 8.888], [0.017, 3.914, 10.164], [-3.876, 3.825, 10.188], [-3.829, 7.716, 10.241], [-7.693, 3.843, 10.232], [-0.008, 7.646, 10.269], [-0.067, 1.989, 11.509], [-0.008, 9.615, 11.547], [-3.768, 5.747, 11.58], [-3.737, 9.64, 11.644], [-0.014, 5.727, 11.688], [-5.789, 5.911, 12.785], [-1.987, 5.346, 13.007], [-1.947, 2.374, 12.907], [2.006, 5.659, 12.927], [-1.83, 9.468, 13.081], [-6.113, 3.969, 14.273], [2.075, 7.896, 13.862], [-1.099, 7.35, 14.093], [1.609, 3.83, 14.526], [-3.762, 2.63, 14.606], [-0.882, 3.718, 14.713], [-3.728, 9.182, 14.69], [0.767, 6.907, 15.781], [-4.363, 4.655, 15.958], [-4.16, 11.397, 15.801], [-1.825, 5.758, 15.872], [-2.911, 7.819, 16.671], [-5.433, 6.739, 16.753], [0.24, 9.106, 16.886], [-0.734, 2.155, 16.676], [-2.87, 4.701, 17.907], [-6.077, 3.53, 17.38], [-0.159, 5.535, 17.688], [2.492, 6.402, 17.696], [-4.441, 8.098, 18.773], [0.585, 3.31, 18.535], [-1.719, 9.032, 18.469], [-2.136, 2.496, 18.743], [-3.57, 6.001, 19.923], [-6.613, 4.903, 19.458], [-0.721, 6.983, 19.634], [2.256, 7.962, 19.607], [-1.076, 3.72, 20.576], [-4.212, 2.658, 20.091], [1.585, 4.537, 20.574], [-3.15, 9.375, 20.514]]}}, {"contact_face": "(001)", "contact_strains_percent": [5.8, -2.1], "area_angstrom2": 74.3, "formula": "Ga43Ge36P43Pt20", "electron_barrier_eV": 1.47, "hole_barrier_eV": 0.76, "interface_energy_J_per_m2": 0.74, "k_mesh": [4, 4, 1], "largest_force_eV_per_angstrom": 0.114, "relaxation_settled": true, "thickest_mixed_layer_angstrom": 0.1, "contact_atoms": 56, "contact_atoms_over_3.6_angstrom_from_the_semiconductors": 33, "structure_from_the_learned_potential": {"lattice_angstrom": [[3.854, 7.707, 0.0], [-7.707, 3.854, 0.0], [2.495, -3.778, 37.191]], "species": ["Pt", "Ge", "Ge", "Ge", "Ge", "Pt", "Ge", "Pt", "Ge", "Ge", "Ge", "Pt", "Ge", "Pt", "Ge", "Pt", "Ge", "Ge", "Pt", "Ga", "Ga", "Ga", "P", "P", "P", "P", "P", "Ga", "Ga", "Ga", "Ga", "Ga", "P", "P", "P", "P", "P", "Ga", "Ga", "Ga", "Ga", "Ga", "P", "P", "P", "P", "P", "Ga", "Ga", "Ga", "Ga", "Ga", "P", "P", "P", "P", "P", "Ga", "Ga", "Ga", "Ga", "Ga", "P", "P", "P", "P", "P", "Ga", "Ga", "Ga", "Ga", "Ga", "P", "P", "P", "P", "P", "Ga", "Ga", "Ga", "Ga", "Ga", "P", "P", "P", "P", "P", "Ga", "Ga", "Ga", "Ga", "Ga", "P", "P", "P", "P", "P", "Ga", "Ga", "Ga", "Ga", "Ga", "P", "P", "P", "Pt", "Ge", "Ge", "Pt", "Ge", "Pt", "Ge", "Ge", "Pt", "Ge", "Pt", "Ge", "Ge", "Ge", "Ge", "Pt", "Ge", "Pt", "Ge", "Ge", "Ge", "Pt", "Pt", "Ge", "Ge", "Ge", "Ge", "Pt", "Pt", "Ge", "Ge", "Ge", "Ge", "Pt", "Pt", "Ge", "Ge"], "cartesian_positions_angstrom": [[1.621, 3.991, -15.887], [-6.283, 5.328, -15.801], [1.884, 6.513, -15.741], [-3.84, 4.562, -15.751], [-0.565, 7.257, -15.61], [-0.236, 9.773, -15.599], [-3.84, 7.82, -14.425], [-2.236, 5.906, -14.305], [-0.511, 4.099, -14.255], [-1.95, 2.001, -14.098], [-2.309, 9.89, -14.067], [3.627, 7.826, -14.044], [1.669, 6.394, -13.165], [1.75, 3.952, -13.145], [-6.082, 5.37, -13.182], [-3.997, 2.19, -12.702], [-3.774, 4.603, -12.617], [-1.699, 7.612, -12.537], [0.495, 7.587, -11.457], [3.22, 7.735, -11.481], [-4.012, 7.813, -11.477], [0.329, 3.847, -11.235], [-3.837, 5.718, -10.382], [0.007, 9.584, -10.355], [-3.884, 9.717, -10.155], [-0.052, 1.869, -10.146], [0.062, 5.815, -10.102], [-1.892, 9.662, -8.936], [-5.723, 5.679, -8.91], [-1.96, 5.794, -8.904], [-2.001, 2.008, -8.859], [1.965, 5.771, -8.724], [-1.937, 7.73, -7.54], [-5.753, 7.628, -7.498], [-1.94, 3.901, -7.485], [-5.76, 3.82, -7.487], [1.907, 7.76, -7.472], [-0.022, 7.709, -6.136], [-3.849, 3.858, -6.117], [-3.836, 7.704, -6.135], [-0.003, 0.01, -6.135], [0.01, 3.846, -6.141], [-3.854, 1.927, -4.769], [-3.854, 5.781, -4.769], [-3.854, 9.634, -4.769], [0.0, 1.927, -4.769], [0.0, 5.781, -4.769], [1.927, 5.781, -3.406], [-1.927, 1.927, -3.406], [-1.927, 5.781, -3.406], [-1.927, 9.634, -3.406], [-5.781, 5.781, -3.406], [1.927, 7.708, -2.044], [-1.927, 3.854, -2.044], [-1.927, 7.708, -2.044], [-5.781, 3.854, -2.044], [1.927, 3.854, -2.044], [-3.854, 7.708, -0.681], [0.0, 0.0, -0.681], [0.0, 3.854, -0.681], [0.0, 7.708, -0.681], [-3.854, 3.854, -0.681], [-3.854, 9.634, 0.681], [0.0, 1.927, 0.681], [0.0, 5.781, 0.681], [0.0, 9.634, 0.681], [-3.854, 5.781, 0.681], [-1.927, 5.781, 2.044], [-1.927, 9.634, 2.044], [-5.781, 5.781, 2.044], [1.927, 5.781, 2.044], [-1.927, 1.927, 2.044], [-1.927, 7.708, 3.406], [-5.781, 3.854, 3.406], [1.927, 3.854, 3.406], [1.927, 7.708, 3.406], [-1.927, 3.854, 3.406], [0.0, 3.854, 4.769], [0.0, 7.708, 4.769], [-3.854, 3.854, 4.769], [-3.854, 7.708, 4.769], [-3.854, 11.561, 4.769], [0.001, 5.785, 6.136], [0.008, 9.626, 6.133], [-3.843, 5.77, 6.114], [-3.879, 9.649, 6.129], [0.0, 1.924, 6.139], [-1.942, 9.612, 7.464], [-5.755, 5.784, 7.481], [-1.927, 5.734, 7.493], [-1.925, 1.924, 7.518], [1.914, 5.849, 7.529], [-2.018, 7.666, 8.8], [1.918, 3.883, 8.809], [-5.7, 3.828, 8.819], [-1.918, 3.823, 8.917], [1.916, 7.778, 8.962], [-0.153, 7.732, 10.191], [-7.594, 3.874, 10.206], [0.047, 3.826, 10.229], [-3.928, 7.638, 10.249], [-3.826, 3.953, 10.308], [0.046, 5.805, 11.487], [-3.593, 9.67, 11.515], [0.596, 1.938, 11.62], [-4.508, 5.796, 11.833], [-1.135, 9.156, 12.122], [-2.166, 5.95, 12.583], [-3.461, 3.272, 12.751], [-1.784, 1.246, 12.816], [2.019, 6.093, 12.832], [-5.475, 7.522, 13.247], [-5.535, 4.168, 13.994], [0.308, 2.166, 14.066], [-3.315, 9.823, 14.169], [-1.684, 7.866, 14.239], [-1.418, 4.012, 14.222], [0.103, 6.15, 14.433], [0.024, 9.242, 15.512], [-1.35, 0.786, 15.556], [-3.584, 4.036, 15.657], [-3.291, 6.537, 15.663], [2.314, 6.025, 15.75], [-5.671, 7.36, 15.796], [-1.392, 3.964, 17.049], [-3.315, 9.754, 17.206], [0.301, 2.116, 17.024], [-1.615, 7.904, 17.133], [-5.701, 4.12, 17.067], [0.096, 6.055, 17.21], [-5.722, 7.334, 18.634], [0.045, 9.244, 18.513], [2.228, 5.988, 18.648], [-3.541, 4.049, 18.518], [-1.354, 0.788, 18.536], [-3.276, 6.56, 18.545], [-1.381, 3.992, 19.963], [-3.334, 9.743, 20.102], [0.308, 2.133, 19.969], [-1.624, 7.901, 20.085], [-5.73, 4.117, 19.977], [0.104, 6.069, 20.142]]}, "structure_relaxed_in_r2scan": {"lattice_angstrom": [[3.854, 7.707, 0.0], [-7.707, 3.854, 0.0], [2.489, -3.764, 37.158]], "species": ["Pt", "Ge", "Ge", "Ge", "Ge", "Pt", "Ge", "Pt", "Ge", "Ge", "Ge", "Pt", "Ge", "Pt", "Ge", "Pt", "Ge", "Ge", "Pt", "Ga", "Ga", "Ga", "P", "P", "P", "P", "P", "Ga", "Ga", "Ga", "Ga", "Ga", "P", "P", "P", "P", "P", "Ga", "Ga", "Ga", "Ga", "Ga", "P", "P", "P", "P", "P", "Ga", "Ga", "Ga", "Ga", "Ga", "P", "P", "P", "P", "P", "Ga", "Ga", "Ga", "Ga", "Ga", "P", "P", "P", "P", "P", "Ga", "Ga", "Ga", "Ga", "Ga", "P", "P", "P", "P", "P", "Ga", "Ga", "Ga", "Ga", "Ga", "P", "P", "P", "P", "P", "Ga", "Ga", "Ga", "Ga", "Ga", "P", "P", "P", "P", "P", "Ga", "Ga", "Ga", "Ga", "Ga", "P", "P", "P", "Pt", "Ge", "Ge", "Pt", "Ge", "Pt", "Ge", "Ge", "Pt", "Ge", "Pt", "Ge", "Ge", "Ge", "Ge", "Pt", "Ge", "Pt", "Ge", "Ge", "Ge", "Pt", "Pt", "Ge", "Ge", "Ge", "Ge", "Pt", "Pt", "Ge", "Ge", "Ge", "Ge", "Pt", "Pt", "Ge", "Ge"], "cartesian_positions_angstrom": [[1.606, 3.983, -15.913], [-6.255, 5.309, -15.841], [1.876, 6.508, -15.726], [-3.822, 4.555, -15.713], [-0.568, 7.247, -15.569], [-0.21, 9.762, -15.591], [-3.847, 7.809, -14.408], [-2.231, 5.895, -14.299], [-0.521, 4.081, -14.227], [-1.942, 2.003, -14.049], [-2.326, 9.867, -14.074], [3.627, 7.815, -14.029], [1.695, 6.42, -13.129], [1.74, 3.959, -13.169], [-6.058, 5.341, -13.223], [-4.017, 2.21, -12.702], [-3.699, 4.615, -12.598], [-1.67, 7.645, -12.568], [0.469, 7.586, -11.415], [3.267, 7.738, -11.5], [-4.038, 7.842, -11.486], [0.291, 3.845, -11.272], [-3.832, 5.759, -10.385], [-0.004, 9.586, -10.344], [-3.873, 9.733, -10.158], [-0.065, 1.874, -10.156], [0.048, 5.788, -10.08], [-1.896, 9.658, -8.921], [-5.735, 5.693, -8.92], [-1.964, 5.801, -8.891], [-2.005, 1.99, -8.856], [1.962, 5.77, -8.731], [-1.936, 7.729, -7.531], [-5.753, 7.632, -7.499], [-1.942, 3.894, -7.488], [-5.764, 3.832, -7.494], [1.902, 7.753, -7.472], [-0.023, 7.705, -6.132], [-3.855, 3.857, -6.119], [-3.839, 7.703, -6.132], [-0.004, 0.01, -6.137], [0.008, 3.847, -6.142], [-3.854, 1.927, -4.769], [-3.854, 5.781, -4.769], [-3.854, 9.634, -4.769], [0.0, 1.927, -4.769], [0.0, 5.781, -4.769], [1.927, 5.781, -3.406], [-1.927, 1.927, -3.406], [-1.927, 5.781, -3.406], [-1.927, 9.634, -3.406], [-5.781, 5.781, -3.406], [1.927, 7.708, -2.044], [-1.927, 3.854, -2.044], [-1.927, 7.708, -2.044], [-5.781, 3.854, -2.044], [1.927, 3.854, -2.044], [-3.854, 7.708, -0.681], [0.0, 0.0, -0.681], [0.0, 3.854, -0.681], [0.0, 7.708, -0.681], [-3.854, 3.854, -0.681], [-3.854, 9.634, 0.681], [0.0, 1.927, 0.681], [0.0, 5.781, 0.681], [0.0, 9.634, 0.681], [-3.854, 5.781, 0.681], [-1.927, 5.781, 2.044], [-1.927, 9.634, 2.044], [-5.781, 5.781, 2.044], [1.927, 5.781, 2.044], [-1.927, 1.927, 2.044], [-1.927, 7.708, 3.406], [-5.781, 3.854, 3.406], [1.927, 3.854, 3.406], [1.927, 7.708, 3.406], [-1.927, 3.854, 3.406], [0.0, 3.854, 4.769], [0.0, 7.708, 4.769], [-3.854, 3.854, 4.769], [-3.854, 7.708, 4.769], [-3.854, 11.561, 4.769], [0.01, 5.789, 6.142], [0.01, 9.631, 6.136], [-3.839, 5.771, 6.118], [-3.872, 9.65, 6.13], [0.007, 1.926, 6.142], [-1.94, 9.619, 7.471], [-5.751, 5.787, 7.484], [-1.921, 5.74, 7.494], [-1.921, 1.934, 7.513], [1.926, 5.855, 7.532], [-2.002, 7.672, 8.805], [1.939, 3.893, 8.806], [-5.712, 3.832, 8.829], [-1.9, 3.828, 8.923], [1.927, 7.792, 8.969], [-0.127, 7.731, 10.196], [-7.601, 3.934, 10.245], [0.076, 3.808, 10.232], [-3.906, 7.641, 10.246], [-3.824, 3.964, 10.289], [0.065, 5.796, 11.479], [-3.606, 9.684, 11.502], [0.733, 1.984, 11.612], [-4.436, 5.799, 11.819], [-1.179, 9.131, 12.105], [-2.123, 5.963, 12.567], [-3.511, 3.228, 12.731], [-1.863, 1.161, 12.966], [2.015, 6.05, 12.888], [-5.446, 7.47, 13.293], [-5.551, 4.129, 13.993], [0.281, 2.141, 13.985], [-3.338, 9.789, 14.169], [-1.673, 7.858, 14.241], [-1.452, 3.991, 14.158], [0.087, 6.108, 14.445], [0.003, 9.237, 15.51], [-1.37, 0.787, 15.592], [-3.591, 4.022, 15.67], [-3.289, 6.521, 15.628], [2.3, 6.016, 15.764], [-5.68, 7.342, 15.839], [-1.418, 3.959, 17.022], [-3.325, 9.764, 17.187], [0.274, 2.101, 17.018], [-1.632, 7.903, 17.11], [-5.707, 4.119, 17.025], [0.073, 6.048, 17.187], [-5.735, 7.331, 18.619], [0.031, 9.247, 18.483], [2.195, 5.999, 18.623], [-3.563, 4.065, 18.492], [-1.379, 0.815, 18.525], [-3.306, 6.581, 18.519], [-1.416, 3.997, 19.95], [-3.36, 9.759, 20.06], [0.299, 2.134, 19.966], [-1.636, 7.901, 20.049], [-5.733, 4.108, 19.961], [0.114, 6.066, 20.155]]}}, {"contact_face": "(110)", "contact_strains_percent": [1.6, -3.2], "area_angstrom2": 74.3, "formula": "Ga48Ge36P44Pt25", "electron_barrier_eV": 1.33, "hole_barrier_eV": 0.91, "interface_energy_J_per_m2": 1.02, "rough_electron_barriers_at_the_semiconductors_upper_and_lower_faces_from_the_field_in_its_middle_eV": [1.6, 1.06], "k_mesh": [4, 4, 1], "largest_force_eV_per_angstrom": 0.087, "relaxation_settled": true, "thickest_mixed_layer_angstrom": 1.8, "contact_atoms": 61, "contact_atoms_over_3.6_angstrom_from_the_semiconductors": 32, "structure_from_the_learned_potential": {"lattice_angstrom": [[3.854, 7.707, 0.0], [-7.707, 3.854, 0.0], [-1.265, -1.775, 39.114]], "species": ["Ge", "Ge", "Ge", "Ge", "Ge", "Ge", "Ge", "Ge", "Ge", "Pt", "Pt", "Pt", "Pt", "Pt", "Pt", "Ga", "Ga", "Ga", "Ga", "Ga", "Ga", "Pt", "P", "P", "P", "P", "P", "Ga", "Ga", "Ga", "Ga", "Ga", "P", "P", "P", "P", "P", "Ga", "Ga", "Ga", "Ga", "Ga", "P", "P", "P", "P", "P", "Ga", "Ga", "Ga", "Ga", "Ga", "P", "P", "P", "P", "P", "Ga", "Ga", "Ga", "Ga", "Ga", "P", "P", "P", "P", "P", "Ga", "Ga", "Ga", "Ga", "Ga", "P", "P", "P", "P", "P", "Ga", "Ga", "Ga", "Ga", "Ga", "P", "P", "P", "P", "P", "Ga", "Ga", "Ga", "Ga", "Ga", "P", "P", "P", "P", "P", "Ga", "Ga", "Ga", "Ga", "Ga", "Ga", "P", "P", "P", "P", "Ga", "Pt", "Pt", "Pt", "Pt", "Pt", "Pt", "Ge", "Ge", "Ge", "Ge", "Ge", "Ge", "Ge", "Ge", "Ge", "Ge", "Ge", "Ge", "Pt", "Pt", "Pt", "Pt", "Pt", "Pt", "Ge", "Ge", "Ge", "Ge", "Ge", "Ge", "Ge", "Ge", "Ge", "Ge", "Ge", "Ge", "Pt", "Pt", "Pt", "Pt", "Pt", "Pt", "Ge", "Ge", "Ge"], "cartesian_positions_angstrom": [[-3.589, 2.568, -15.568], [-0.997, 1.222, -15.508], [-6.157, 3.768, -15.424], [-2.444, 4.764, -15.262], [-5.09, 6.029, -15.222], [0.087, 3.505, -15.194], [0.12, 6.891, -14.222], [-4.919, 9.441, -14.142], [-2.423, 8.168, -14.103], [-0.28, 9.24, -13.374], [2.281, 7.856, -13.287], [-3.436, 6.023, -13.376], [1.732, 3.508, -13.267], [-0.907, 4.83, -13.228], [-2.757, 10.544, -13.12], [-1.92, 2.619, -12.907], [0.598, 1.325, -12.412], [-4.41, 3.926, -12.185], [-4.153, 7.529, -11.445], [0.612, 7.905, -11.322], [0.446, 3.823, -11.14], [1.944, 5.831, -11.042], [-0.658, 5.914, -11.031], [-3.393, 9.668, -10.943], [-4.042, 5.571, -10.238], [-3.782, 2.142, -10.255], [0.008, 1.859, -10.071], [-2.03, 5.726, -9.025], [-1.934, 9.643, -9.026], [-1.946, 1.986, -8.8], [-5.811, 5.728, -8.738], [1.975, 5.809, -8.698], [-1.943, 7.69, -7.646], [-1.896, 3.916, -7.492], [-5.802, 3.766, -7.479], [1.91, 7.748, -7.442], [-5.753, 7.702, -7.44], [-0.064, 7.704, -6.145], [-3.851, 3.852, -6.137], [-3.795, 7.709, -6.133], [0.01, -0.008, -6.101], [0.003, 3.869, -6.106], [-3.854, 1.927, -4.769], [-3.854, 5.781, -4.769], [-3.854, 9.634, -4.769], [0.0, 1.927, -4.769], [0.0, 5.781, -4.769], [1.927, 5.781, -3.406], [-1.927, 1.927, -3.406], [-1.927, 5.781, -3.406], [-1.927, 9.634, -3.406], [-5.781, 5.781, -3.406], [1.927, 7.708, -2.044], [-1.927, 3.854, -2.044], [-1.927, 7.708, -2.044], [-5.781, 3.854, -2.044], [1.927, 3.854, -2.044], [-3.854, 7.708, -0.681], [0.0, 0.0, -0.681], [0.0, 3.854, -0.681], [0.0, 7.708, -0.681], [-3.854, 3.854, -0.681], [-3.854, 9.634, 0.681], [0.0, 1.927, 0.681], [0.0, 5.781, 0.681], [0.0, 9.634, 0.681], [-3.854, 5.781, 0.681], [-1.927, 5.781, 2.044], [-1.927, 9.634, 2.044], [-5.781, 5.781, 2.044], [1.927, 5.781, 2.044], [-1.927, 1.927, 2.044], [-1.927, 7.708, 3.406], [-5.781, 3.854, 3.406], [1.927, 3.854, 3.406], [1.927, 7.708, 3.406], [-1.927, 3.854, 3.406], [0.0, 3.854, 4.769], [0.0, 7.708, 4.769], [-3.854, 3.854, 4.769], [-3.854, 7.708, 4.769], [-3.854, 11.561, 4.769], [-0.01, 5.79, 6.141], [0.044, 9.631, 6.141], [-3.808, 5.792, 6.127], [-3.862, 9.623, 6.136], [-0.069, 1.913, 6.106], [-5.808, 5.824, 7.346], [-1.894, 9.631, 7.454], [1.913, 5.811, 7.514], [-1.898, 5.752, 7.58], [-1.93, 1.905, 7.61], [-5.718, 3.928, 8.671], [1.651, 3.812, 8.768], [-1.936, 7.744, 8.876], [1.936, 7.655, 8.989], [-1.854, 3.823, 9.008], [-4.08, 7.771, 9.85], [-7.542, 3.918, 10.065], [-3.915, 4.019, 10.111], [0.014, 4.203, 10.553], [1.086, 6.527, 11.037], [-1.521, 7.487, 11.252], [-3.784, 9.59, 11.253], [-3.539, 6.003, 11.327], [0.122, 1.08, 12.231], [-4.772, 3.422, 12.312], [-2.487, 2.215, 12.529], [-0.283, 3.323, 12.941], [-5.45, 5.708, 13.005], [-2.234, 9.219, 13.056], [0.238, 7.796, 13.062], [2.861, 6.666, 13.132], [-2.898, 4.708, 13.33], [1.857, 4.436, 13.859], [-0.705, 5.657, 13.965], [-3.407, 7.136, 14.03], [-0.691, 9.109, 15.082], [1.857, 7.883, 15.072], [-3.247, 10.436, 15.098], [-0.817, 2.401, 15.306], [-6.002, 4.936, 15.332], [-3.396, 3.607, 15.447], [1.83, 4.512, 16.4], [-0.715, 5.774, 16.471], [-3.309, 7.062, 16.532], [1.414, 6.885, 17.348], [-1.162, 8.155, 17.357], [-3.735, 9.446, 17.348], [0.78, 2.392, 17.319], [-1.776, 3.658, 17.37], [-4.38, 4.946, 17.361], [-0.286, 0.27, 18.225], [-2.853, 1.54, 18.233], [-5.436, 2.822, 18.235], [-0.168, 3.655, 19.348], [-2.761, 4.94, 19.339], [-5.346, 6.228, 19.35], [0.945, 5.893, 19.613], [-1.652, 7.178, 19.622], [-4.224, 8.459, 19.615], [-0.271, 0.298, 20.733], [-2.833, 1.585, 20.728], [-5.419, 2.868, 20.731], [-0.69, 2.678, 21.618], [-3.259, 3.964, 21.592], [-5.835, 5.234, 21.617], [2.538, 5.882, 21.63], [-0.035, 7.174, 21.598], [-2.628, 8.458, 21.615], [1.471, 3.761, 22.471], [-1.106, 5.06, 22.412], [-3.69, 6.332, 22.496]]}, "structure_relaxed_in_r2scan": {"lattice_angstrom": [[3.854, 7.707, 0.0], [-7.707, 3.854, 0.0], [-1.215, -1.656, 39.106]], "species": ["Ge", "Ge", "Ge", "Ge", "Ge", "Ge", "Ge", "Ge", "Ge", "Pt", "Pt", "Pt", "Pt", "Pt", "Pt", "Ga", "Ga", "Ga", "Ga", "Ga", "Ga", "Pt", "P", "P", "P", "P", "P", "Ga", "Ga", "Ga", "Ga", "Ga", "P", "P", "P", "P", "P", "Ga", "Ga", "Ga", "Ga", "Ga", "P", "P", "P", "P", "P", "Ga", "Ga", "Ga", "Ga", "Ga", "P", "P", "P", "P", "P", "Ga", "Ga", "Ga", "Ga", "Ga", "P", "P", "P", "P", "P", "Ga", "Ga", "Ga", "Ga", "Ga", "P", "P", "P", "P", "P", "Ga", "Ga", "Ga", "Ga", "Ga", "P", "P", "P", "P", "P", "Ga", "Ga", "Ga", "Ga", "Ga", "P", "P", "P", "P", "P", "Ga", "Ga", "Ga", "Ga", "Ga", "Ga", "P", "P", "P", "P", "Ga", "Pt", "Pt", "Pt", "Pt", "Pt", "Pt", "Ge", "Ge", "Ge", "Ge", "Ge", "Ge", "Ge", "Ge", "Ge", "Ge", "Ge", "Ge", "Pt", "Pt", "Pt", "Pt", "Pt", "Pt", "Ge", "Ge", "Ge", "Ge", "Ge", "Ge", "Ge", "Ge", "Ge", "Ge", "Ge", "Ge", "Pt", "Pt", "Pt", "Pt", "Pt", "Pt", "Ge", "Ge", "Ge"], "cartesian_positions_angstrom": [[-3.581, 2.529, -15.616], [-1.023, 1.201, -15.549], [-6.191, 3.733, -15.454], [-2.452, 4.716, -15.223], [-5.104, 5.968, -15.218], [0.09, 3.489, -15.187], [0.127, 6.889, -14.229], [-4.951, 9.465, -14.118], [-2.444, 8.183, -14.088], [-0.302, 9.25, -13.417], [2.248, 7.901, -13.325], [-3.451, 6.019, -13.399], [1.724, 3.474, -13.278], [-0.903, 4.843, -13.19], [-2.772, 10.553, -13.11], [-1.953, 2.659, -12.845], [0.574, 1.322, -12.431], [-4.439, 3.912, -12.172], [-4.133, 7.533, -11.479], [0.628, 7.948, -11.318], [0.493, 3.859, -11.148], [1.946, 5.88, -11.028], [-0.658, 5.965, -11.048], [-3.392, 9.653, -10.944], [-4.021, 5.572, -10.253], [-3.794, 2.158, -10.204], [0.009, 1.898, -10.087], [-2.017, 5.727, -9.045], [-1.947, 9.64, -9.014], [-1.933, 1.981, -8.8], [-5.806, 5.732, -8.761], [1.976, 5.801, -8.685], [-1.943, 7.685, -7.637], [-1.898, 3.915, -7.498], [-5.801, 3.779, -7.483], [1.915, 7.751, -7.432], [-5.75, 7.691, -7.435], [-0.064, 7.705, -6.147], [-3.851, 3.853, -6.144], [-3.794, 7.705, -6.133], [0.013, -0.005, -6.1], [-0.001, 3.864, -6.109], [-3.854, 1.927, -4.769], [-3.854, 5.781, -4.769], [-3.854, 9.634, -4.769], [0.0, 1.927, -4.769], [0.0, 5.781, -4.769], [1.927, 5.781, -3.406], [-1.927, 1.927, -3.406], [-1.927, 5.781, -3.406], [-1.927, 9.634, -3.406], [-5.781, 5.781, -3.406], [1.927, 7.708, -2.044], [-1.927, 3.854, -2.044], [-1.927, 7.708, -2.044], [-5.781, 3.854, -2.044], [1.927, 3.854, -2.044], [-3.854, 7.708, -0.681], [0.0, 0.0, -0.681], [0.0, 3.854, -0.681], [0.0, 7.708, -0.681], [-3.854, 3.854, -0.681], [-3.854, 9.634, 0.681], [0.0, 1.927, 0.681], [0.0, 5.781, 0.681], [0.0, 9.634, 0.681], [-3.854, 5.781, 0.681], [-1.927, 5.781, 2.044], [-1.927, 9.634, 2.044], [-5.781, 5.781, 2.044], [1.927, 5.781, 2.044], [-1.927, 1.927, 2.044], [-1.927, 7.708, 3.406], [-5.781, 3.854, 3.406], [1.927, 3.854, 3.406], [1.927, 7.708, 3.406], [-1.927, 3.854, 3.406], [0.0, 3.854, 4.769], [0.0, 7.708, 4.769], [-3.854, 3.854, 4.769], [-3.854, 7.708, 4.769], [-3.854, 11.561, 4.769], [-0.016, 5.788, 6.142], [0.047, 9.628, 6.141], [-3.806, 5.794, 6.117], [-3.862, 9.622, 6.137], [-0.068, 1.914, 6.108], [-5.8, 5.823, 7.336], [-1.893, 9.613, 7.451], [1.909, 5.8, 7.517], [-1.914, 5.738, 7.581], [-1.928, 1.902, 7.618], [-5.717, 3.918, 8.641], [1.644, 3.797, 8.77], [-1.934, 7.728, 8.883], [1.931, 7.649, 9.002], [-1.868, 3.816, 9.014], [-4.084, 7.778, 9.84], [-7.526, 3.898, 10.054], [-3.935, 4.027, 10.105], [0.007, 4.22, 10.551], [1.004, 6.54, 11.008], [-1.561, 7.455, 11.288], [-3.724, 9.584, 11.246], [-3.604, 6.001, 11.322], [0.138, 1.061, 12.211], [-4.81, 3.423, 12.313], [-2.488, 2.176, 12.517], [-0.269, 3.272, 12.933], [-5.434, 5.743, 13.061], [-2.247, 9.192, 13.103], [0.221, 7.774, 13.068], [2.836, 6.627, 13.084], [-2.934, 4.67, 13.322], [1.793, 4.449, 13.858], [-0.737, 5.622, 13.966], [-3.357, 7.072, 14.074], [-0.683, 9.08, 15.092], [1.846, 7.872, 15.057], [-3.272, 10.428, 15.082], [-0.817, 2.383, 15.332], [-5.992, 4.922, 15.374], [-3.421, 3.589, 15.467], [1.851, 4.523, 16.408], [-0.701, 5.769, 16.465], [-3.32, 7.078, 16.563], [1.425, 6.887, 17.338], [-1.161, 8.138, 17.358], [-3.726, 9.457, 17.354], [0.792, 2.398, 17.314], [-1.764, 3.653, 17.362], [-4.375, 4.941, 17.359], [-0.289, 0.276, 18.216], [-2.855, 1.533, 18.229], [-5.432, 2.802, 18.239], [-0.153, 3.684, 19.328], [-2.762, 4.946, 19.326], [-5.324, 6.247, 19.33], [0.953, 5.913, 19.619], [-1.642, 7.179, 19.636], [-4.211, 8.48, 19.635], [-0.25, 0.356, 20.725], [-2.796, 1.629, 20.718], [-5.398, 2.917, 20.734], [-0.654, 2.736, 21.601], [-3.238, 3.979, 21.588], [-5.813, 5.269, 21.6], [2.562, 5.921, 21.62], [-0.004, 7.213, 21.58], [-2.604, 8.499, 21.619], [1.502, 3.792, 22.466], [-1.104, 5.106, 22.396], [-3.676, 6.354, 22.498]]}}, {"contact_face": "(010)", "contact_strains_percent": [5.8, 2.6], "area_angstrom2": 74.3, "formula": "Ga40Ge40P45Pt26", "electron_barrier_eV": 1.37, "hole_barrier_eV": 0.86, "interface_energy_J_per_m2": 0.7, "rough_electron_barriers_at_the_semiconductors_upper_and_lower_faces_from_the_field_in_its_middle_eV": [1.47, 1.27], "k_mesh": [4, 4, 1], "largest_force_eV_per_angstrom": 0.098, "relaxation_settled": true, "thickest_mixed_layer_angstrom": 0.0, "contact_atoms": 66, "contact_atoms_over_3.6_angstrom_from_the_semiconductors": 46, "structure_from_the_learned_potential": {"lattice_angstrom": [[3.854, 7.707, 0.0], [-7.707, 3.854, 0.0], [-1.944, -0.776, 39.55]], "species": ["Pt", "Pt", "Pt", "Pt", "Ge", "Ge", "Ge", "Ge", "Pt", "Ge", "Ge", "Ge", "Pt", "Pt", "Ge", "Pt", "Pt", "P", "P", "P", "P", "P", "P", "Ga", "Ga", "Ga", "Ga", "Ga", "P", "P", "P", "P", "P", "Ga", "Ga", "Ga", "Ga", "Ga", "P", "P", "P", "P", "P", "Ga", "Ga", "Ga", "Ga", "Ga", "P", "P", "P", "P", "P", "Ga", "Ga", "Ga", "Ga", "Ga", "P", "P", "P", "P", "P", "Ga", "Ga", "Ga", "Ga", "Ga", "P", "P", "P", "P", "P", "Ga", "Ga", "Ga", "Ga", "Ga", "P", "P", "P", "P", "P", "Ga", "Ga", "Ga", "Ga", "Ga", "P", "P", "P", "P", "P", "Ga", "Ga", "Ga", "Ga", "Ga", "P", "P", "P", "P", "Pt", "Ge", "Ge", "Ge", "Pt", "Pt", "Ge", "Ge", "Pt", "Pt", "Ge", "Ge", "Ge", "Pt", "Pt", "Pt", "Pt", "Ge", "Ge", "Ge", "Ge", "Ge", "Ge", "Ge", "Ge", "Pt", "Pt", "Pt", "Pt", "Ge", "Ge", "Ge", "Ge", "Ge", "Ge", "Ge", "Ge", "Pt", "Pt", "Pt", "Pt", "Ge", "Ge", "Ge", "Ge", "Ge", "Ge", "Ge", "Ge"], "cartesian_positions_angstrom": [[-4.669, 4.983, -14.902], [1.652, 6.515, -15.003], [-7.234, 3.777, -14.927], [-1.826, 5.67, -14.862], [0.38, 4.502, -14.209], [-4.143, 9.118, -13.992], [-1.382, 10.383, -13.693], [-2.681, 3.739, -13.524], [-2.963, 1.284, -13.713], [-0.571, 1.225, -12.971], [-5.342, 6.124, -12.755], [-2.097, 6.888, -12.696], [0.3, 3.444, -11.92], [-4.066, 7.949, -11.76], [-0.0, 7.805, -11.728], [-4.814, 3.991, -11.505], [-2.12, 4.735, -11.333], [-7.151, 3.934, -11.147], [0.095, 5.605, -10.592], [-3.921, 6.0, -10.262], [-3.984, 1.991, -10.282], [-3.841, 9.719, -10.226], [0.074, 1.955, -10.071], [-2.018, 1.931, -8.925], [1.869, 5.805, -8.93], [-1.934, 9.591, -8.808], [-1.878, 5.767, -8.895], [-5.731, 5.792, -8.713], [1.878, 7.717, -7.533], [-1.916, 7.662, -7.494], [-1.922, 3.85, -7.527], [1.946, 3.922, -7.479], [-5.765, 3.823, -7.447], [-0.001, 7.706, -6.122], [-3.832, 3.854, -6.12], [-3.841, 7.709, -6.121], [-0.023, 0.0, -6.143], [-0.004, 3.857, -6.135], [-3.854, 1.927, -4.769], [-3.854, 5.781, -4.769], [-3.854, 9.634, -4.769], [0.0, 1.927, -4.769], [0.0, 5.781, -4.769], [1.927, 5.781, -3.406], [-1.927, 1.927, -3.406], [-1.927, 5.781, -3.406], [-1.927, 9.634, -3.406], [-5.781, 5.781, -3.406], [1.927, 7.708, -2.044], [-1.927, 3.854, -2.044], [-1.927, 7.708, -2.044], [-5.781, 3.854, -2.044], [1.927, 3.854, -2.044], [-3.854, 7.708, -0.681], [0.0, 0.0, -0.681], [0.0, 3.854, -0.681], [0.0, 7.708, -0.681], [-3.854, 3.854, -0.681], [-3.854, 9.634, 0.681], [0.0, 1.927, 0.681], [0.0, 5.781, 0.681], [0.0, 9.634, 0.681], [-3.854, 5.781, 0.681], [-1.927, 5.781, 2.044], [-1.927, 9.634, 2.044], [-5.781, 5.781, 2.044], [1.927, 5.781, 2.044], [-1.927, 1.927, 2.044], [-1.927, 7.708, 3.406], [-5.781, 3.854, 3.406], [1.927, 3.854, 3.406], [1.927, 7.708, 3.406], [-1.927, 3.854, 3.406], [0.0, 3.854, 4.769], [0.0, 7.708, 4.769], [-3.854, 3.854, 4.769], [-3.854, 7.708, 4.769], [-3.854, 11.561, 4.769], [-0.026, 5.79, 6.117], [0.028, 9.626, 6.139], [-3.855, 5.781, 6.136], [-3.845, 9.631, 6.121], [-0.015, 1.924, 6.134], [1.911, 5.826, 7.444], [-1.906, 9.595, 7.48], [-5.794, 5.79, 7.484], [-1.934, 5.784, 7.517], [-1.912, 1.909, 7.552], [1.848, 3.918, 8.778], [-5.758, 3.829, 8.807], [-1.919, 7.7, 8.889], [-1.912, 3.857, 8.9], [1.962, 7.668, 8.909], [-3.965, 7.806, 10.101], [-3.865, 3.876, 10.206], [-3.755, 11.456, 10.238], [0.016, 3.922, 10.298], [0.028, 7.511, 10.3], [-4.211, 5.896, 11.418], [0.115, 1.835, 11.571], [0.036, 9.608, 11.574], [-3.513, 9.513, 11.685], [0.0, 5.716, 12.024], [-2.263, 6.389, 12.506], [2.244, 6.166, 12.769], [-1.843, 1.958, 12.901], [-1.727, 8.779, 13.061], [-5.808, 5.566, 13.163], [0.649, 3.881, 13.551], [-4.47, 3.397, 13.642], [-1.846, 4.291, 13.82], [1.977, 7.745, 14.518], [-0.598, 7.051, 14.919], [-3.808, 5.903, 14.926], [-7.226, 4.594, 14.949], [-2.899, 8.115, 15.612], [-0.322, 9.474, 15.608], [1.881, 3.551, 15.642], [-1.109, 2.491, 15.792], [2.663, 5.857, 16.162], [-0.221, 4.789, 16.349], [-2.393, 10.519, 16.423], [-3.141, 3.88, 16.384], [-2.674, 7.264, 17.922], [-5.566, 6.274, 17.904], [0.218, 8.317, 17.838], [-0.758, 1.509, 17.983], [-3.491, 4.948, 18.641], [-6.437, 3.921, 18.664], [-0.556, 5.929, 18.577], [2.27, 6.845, 18.552], [-3.364, 9.28, 19.415], [1.502, 4.499, 19.314], [-4.332, 2.602, 19.377], [-1.431, 3.6, 19.36], [-3.832, 5.929, 20.931], [-6.742, 4.985, 20.946], [-0.917, 6.889, 20.884], [1.976, 7.857, 20.863], [-2.945, 8.249, 21.728], [1.851, 3.496, 21.604], [-0.142, 9.272, 21.636], [-1.16, 2.527, 21.609], [2.705, 5.809, 22.353], [-0.224, 4.806, 22.285], [-2.223, 10.672, 22.47], [-3.235, 3.889, 22.414], [-2.479, 7.012, 23.982], [-5.599, 6.466, 23.923], [0.323, 8.084, 23.757], [-0.925, 1.662, 23.915]]}, "structure_relaxed_in_r2scan": {"lattice_angstrom": [[3.854, 7.707, 0.0], [-7.707, 3.854, 0.0], [-1.91, -0.803, 39.519]], "species": ["Pt", "Pt", "Pt", "Pt", "Ge", "Ge", "Ge", "Ge", "Pt", "Ge", "Ge", "Ge", "Pt", "Pt", "Ge", "Pt", "Pt", "P", "P", "P", "P", "P", "P", "Ga", "Ga", "Ga", "Ga", "Ga", "P", "P", "P", "P", "P", "Ga", "Ga", "Ga", "Ga", "Ga", "P", "P", "P", "P", "P", "Ga", "Ga", "Ga", "Ga", "Ga", "P", "P", "P", "P", "P", "Ga", "Ga", "Ga", "Ga", "Ga", "P", "P", "P", "P", "P", "Ga", "Ga", "Ga", "Ga", "Ga", "P", "P", "P", "P", "P", "Ga", "Ga", "Ga", "Ga", "Ga", "P", "P", "P", "P", "P", "Ga", "Ga", "Ga", "Ga", "Ga", "P", "P", "P", "P", "P", "Ga", "Ga", "Ga", "Ga", "Ga", "P", "P", "P", "P", "Pt", "Ge", "Ge", "Ge", "Pt", "Pt", "Ge", "Ge", "Pt", "Pt", "Ge", "Ge", "Ge", "Pt", "Pt", "Pt", "Pt", "Ge", "Ge", "Ge", "Ge", "Ge", "Ge", "Ge", "Ge", "Pt", "Pt", "Pt", "Pt", "Ge", "Ge", "Ge", "Ge", "Ge", "Ge", "Ge", "Ge", "Pt", "Pt", "Pt", "Pt", "Ge", "Ge", "Ge", "Ge", "Ge", "Ge", "Ge", "Ge"], "cartesian_positions_angstrom": [[-4.681, 4.993, -14.9], [1.682, 6.486, -14.97], [-7.27, 3.818, -14.948], [-1.805, 5.661, -14.878], [0.37, 4.492, -14.21], [-4.082, 9.131, -13.987], [-1.376, 10.418, -13.748], [-2.682, 3.746, -13.543], [-2.935, 1.291, -13.644], [-0.542, 1.193, -12.948], [-5.334, 6.163, -12.725], [-2.069, 6.812, -12.679], [0.301, 3.434, -11.936], [-3.996, 7.962, -11.765], [0.002, 7.75, -11.693], [-4.805, 3.983, -11.555], [-2.098, 4.697, -11.324], [-7.12, 3.945, -11.117], [0.112, 5.566, -10.565], [-3.934, 5.995, -10.265], [-4.004, 1.975, -10.295], [-3.815, 9.726, -10.216], [0.075, 1.965, -10.063], [-2.031, 1.93, -8.942], [1.9, 5.801, -8.925], [-1.926, 9.596, -8.797], [-1.899, 5.749, -8.911], [-5.724, 5.822, -8.713], [1.879, 7.722, -7.54], [-1.918, 7.654, -7.504], [-1.932, 3.837, -7.526], [1.944, 3.932, -7.465], [-5.766, 3.838, -7.454], [0.0, 7.704, -6.13], [-3.838, 3.853, -6.119], [-3.839, 7.706, -6.121], [-0.024, 0.001, -6.15], [-0.01, 3.858, -6.136], [-3.854, 1.927, -4.769], [-3.854, 5.781, -4.769], [-3.854, 9.634, -4.769], [0.0, 1.927, -4.769], [0.0, 5.781, -4.769], [1.927, 5.781, -3.406], [-1.927, 1.927, -3.406], [-1.927, 5.781, -3.406], [-1.927, 9.634, -3.406], [-5.781, 5.781, -3.406], [1.927, 7.708, -2.044], [-1.927, 3.854, -2.044], [-1.927, 7.708, -2.044], [-5.781, 3.854, -2.044], [1.927, 3.854, -2.044], [-3.854, 7.708, -0.681], [0.0, 0.0, -0.681], [0.0, 3.854, -0.681], [0.0, 7.708, -0.681], [-3.854, 3.854, -0.681], [-3.854, 9.634, 0.681], [0.0, 1.927, 0.681], [0.0, 5.781, 0.681], [0.0, 9.634, 0.681], [-3.854, 5.781, 0.681], [-1.927, 5.781, 2.044], [-1.927, 9.634, 2.044], [-5.781, 5.781, 2.044], [1.927, 5.781, 2.044], [-1.927, 1.927, 2.044], [-1.927, 7.708, 3.406], [-5.781, 3.854, 3.406], [1.927, 3.854, 3.406], [1.927, 7.708, 3.406], [-1.927, 3.854, 3.406], [0.0, 3.854, 4.769], [0.0, 7.708, 4.769], [-3.854, 3.854, 4.769], [-3.854, 7.708, 4.769], [-3.854, 11.561, 4.769], [-0.022, 5.794, 6.12], [0.013, 9.631, 6.144], [-3.855, 5.784, 6.141], [-3.857, 9.635, 6.125], [-0.014, 1.926, 6.133], [1.906, 5.827, 7.462], [-1.927, 9.612, 7.486], [-5.797, 5.787, 7.487], [-1.93, 5.797, 7.519], [-1.917, 1.917, 7.54], [1.842, 3.908, 8.791], [-5.788, 3.839, 8.83], [-1.924, 7.721, 8.893], [-1.915, 3.867, 8.884], [1.949, 7.691, 8.912], [-3.967, 7.774, 10.114], [-3.868, 3.849, 10.188], [-3.792, 11.493, 10.274], [0.0, 3.9, 10.286], [0.016, 7.562, 10.311], [-4.213, 5.837, 11.409], [0.031, 1.88, 11.62], [0.07, 9.678, 11.632], [-3.588, 9.518, 11.686], [0.01, 5.73, 11.96], [-2.264, 6.278, 12.475], [2.217, 6.2, 12.855], [-1.88, 2.154, 13.052], [-1.833, 8.659, 13.006], [-5.827, 5.486, 13.155], [0.866, 3.927, 13.507], [-4.966, 3.195, 13.586], [-1.537, 4.498, 14.046], [1.891, 7.837, 14.562], [-0.713, 7.024, 14.839], [-3.827, 5.819, 14.926], [-7.276, 4.526, 14.935], [-2.967, 8.039, 15.609], [-0.438, 9.442, 15.553], [1.919, 3.53, 15.685], [-0.917, 2.518, 15.834], [2.635, 5.879, 16.114], [-0.15, 4.817, 16.369], [-2.472, 10.479, 16.447], [-3.107, 3.772, 16.277], [-2.616, 7.235, 17.894], [-5.539, 6.209, 17.929], [0.197, 8.326, 17.809], [-0.668, 1.519, 18.007], [-3.429, 4.919, 18.572], [-6.448, 3.868, 18.686], [-0.492, 5.913, 18.582], [2.244, 6.919, 18.503], [-3.339, 9.241, 19.396], [1.575, 4.496, 19.291], [-4.317, 2.599, 19.357], [-1.398, 3.606, 19.336], [-3.78, 5.896, 20.891], [-6.725, 4.994, 20.97], [-0.864, 6.854, 20.895], [1.974, 7.839, 20.847], [-2.881, 8.237, 21.714], [1.952, 3.484, 21.568], [-0.155, 9.276, 21.63], [-1.201, 2.487, 21.574], [2.728, 5.787, 22.335], [-0.165, 4.734, 22.281], [-2.202, 10.646, 22.452], [-3.208, 3.878, 22.38], [-2.426, 6.99, 23.962], [-5.526, 6.444, 23.893], [0.304, 8.098, 23.763], [-0.88, 1.632, 23.891]]}}], "notes_on_the_results": {"notes": ["in cell 4 the two interfaces together are rich in the semiconductor's anions, as the search could choose among a face's endings and add atoms; a real contact with fewer to draw on could have another barrier", "in 1 of its 4 cells the two crystals have mixed, so the interface isn't abrupt: the barrier there is that of the mixed layer found, and not of the contact's own crystal and face, and the interface energy includes the heat of that reaction, as far as this thin cell and short search let it go", "the search could add or remove atoms at the chemical potentials given, as if from a reservoir, and the interface energy includes what that gained; had the two crystals been their only source, with pure elements left over, the same cells would give 1.23 J/m², or less if those elements reacted in turn"]}, "run_times": ["structure search with the learned potential PET-MAD, 4 runs (142 to 153 atoms): 385 to 870 s each on 16 vCPUs (AMD EPYC, Intel Xeon).", "r²SCAN relaxation in our DFT code, 4 runs (142 to 153 atoms): 132 to 260 s each on 16 vCPUs (AMD EPYC, Intel Xeon).", "r²SCAN single point in our DFT code (142 atoms): 1,509 s on 16 vCPUs (Intel Xeon).", "r²SCAN single point in our DFT code, 3 runs (142 to 153 atoms): 185 to 223 s each on 16 vCPUs (AMD EPYC)."]}